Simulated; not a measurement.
{"formula": "Pd3Cu4Au2", "space_group": "C2/m", "property": "Mössbauer parameters", "of": {"nucleus": "197Au"}, "method": {"name": "r²SCAN", "program": "dft", "known_error": "Those of linear gold(I) were 11 to 38% too small, and those of square-planar gold(III) up to 1.9 mm/s off, most of all where the measured one is near zero."}, "notes": ["Spin–orbit coupling is left out, which can move the gradients at and beside Au. In our tests it moved some heavy elements' by next to nothing, and Bi's in Bi₂Se₃ by over half."], "structure": {"cell": {"a": 8.241, "b": 3.927, "c": 8.028, "beta": 103.88}, "sites": [["Pd", "2a", 0, 0, 0], ["Pd", "4i", 0.3359, 0, 0.4363], ["Cu", "4i", 0.0037, 0, 0.3381], ["Cu", "4i", 0.335, 0, 0.1106], ["Au", "4i", 0.3314, 0, 0.7819]], "relaxed_in": "r²SCAN", "starting_structure": "a calculated one from the Alexandria database"}, "values": {"sites": {"Au": {"isomer_shift_mm_per_s": null, "quadrupole_splitting_mm_per_s": 0.95, "Vzz_1e21_V_per_m2": 8.93, "asymmetry": 0.15, "Vzz_axis": "at 54° to its shortest bond (to Cu)"}}}, "ground_state": {"method": "r²SCAN", "program": "dft", "energy_above_hull_meV_per_atom": 12, "magnetic_order": "none"}, "notes_on_the_results": {"notes": ["The parameters are for atoms at rest. Velocities are for the γ ray of 77.3 keV. The splitting has the sign of eQVzz, for the ground level's tabulated quadrupole moment Q of +547 mb (Stone, IAEA, INDC(NDS)-0833, 2021).", "At Au the isomer shift comes out as +1.82 mm/s.", "By Löwdin's projections in the DFT code, Au's d orbitals hold 9.74 electrons, and dxy + dx²−y² − (dxz + dyz)/2 − dz² is 0.00, with z along the axis of Vzz. These counts move charge from anions to cations, so they compare only between sites with like neighbours, and to about 0.03 electron. A positive imbalance makes Vzz more positive, but uneven p orbitals, which aren't counted, often outweigh it.", "The isomer shift is against a source in Pt, from the density at the nucleus by a straight line that is fitted to the measured shifts of 12 sites. It misses those by nearly a fifth of their range, so the shift isn't given as a value."]}, "run_times": {"this_property": ["r²SCAN single point with electric field gradients (9 atoms, 3,456 k-points): 88 s on 16 vCPUs (Intel Xeon).", "r²SCAN single point with electric field gradients on a coarser k-mesh as a check (9 atoms, 1,536 k-points): 2.7 min on 4 vCPUs (Intel Xeon).", "r²SCAN single point (9 atoms, 768 k-points): 23 s on 16 vCPUs (AMD EPYC).", "Together these used 40 vCPU-minutes."]}}